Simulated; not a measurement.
{"formula": "Ca3PbI8", "space_group": "R-3m", "property": "relaxed structure and formation energy", "method": {"name": "r²SCAN+rVV10", "program": "dft", "known_error": "On layered crystals in our tests, it missed measured formation enthalpies by 0.08 eV per atom and volumes by 1.9% on average. Its competing phases and elements may have used any of our builds. Put on one zero, their energies agreed within 0.13 meV per atom in nine of ten, but about one magnetic run in fifty ended in another state."}, "notes": ["A learned potential took the relaxation's first steps, and DFT finished it. No distortion of lower symmetry was looked for, except any that an order of spins or orbitals brings, so the crystal may be unstable against one.", "The values with spin–orbit coupling rest on a further run, with no atom moved. All the others leave it out. In our tests on four compounds of Pb, formation energies lay 0.12 eV per atom below measured enthalpies on average without the coupling, and 0.03 below with it.", "The hull is built from a list of measured and predicted phases of these elements, in the same method. Most of those were relaxed by a learned potential and then loosely by DFT, which in a few left the potential's cell as it was.", "Without spin–orbit coupling, which lowers free atoms of Tl, Pb, Bi and Po, the cohesive energy is too high.", "A label such as I1 counts that element's sites, in the structure's order.", "The formation energy is relative to fcc Ca, fcc Pb and solid I₂.", "Without spin–orbit coupling, the gap in r²SCAN+rVV10 of a halide of Tl or Pb is typically about 10% too narrow.", "With spin–orbit coupling a gap in r²SCAN+rVV10 is usually too narrow, so it needn't be nearer the real one than the gap without."], "caution": "Some of these results are doubtful; see the notes after them.", "structure": {"cell": {"a": 9.013, "c": 21.029}, "sites": [["Ca", "9d", 0.5, 0, 0.5], ["Pb", "3b", 0, 0, 0.5], ["I", "6c", 0, 0, 0.2505], ["I", "18h", 0.1623, 0.8377, 0.0813]], "relaxed_in": "r²SCAN+rVV10", "before_relaxation": {"source": "a guess, made by putting other elements into another crystal's structure, and relaxing or resizing it with learned potentials", "space_group": "R-3m", "cell": {"a": 9.091, "c": 21.773}, "sites": [["Ca", "9d", 0.5, 0, 0.5], ["Pb", "3b", 0, 0, 0.5], ["I", "6c", 0, 0, 0.2477], ["I", "18h", 0.1618, 0.8382, 0.0841]]}}, "values": {"formation_energy_eV_per_atom": -1.568, "energy_above_hull_meV_per_atom": 2, "cohesive_energy_eV_per_atom": 3.35, "band_gap_eV": 3.45, "gap_is_direct": false, "least_direct_gap_eV": 3.71, "density_g_per_cm3": 4.52, "volume_Å3_per_atom": 41.09, "magnetic_order": "none", "formation_energy_with_spin_orbit_eV_per_atom": -1.531, "band_gap_with_spin_orbit_eV": 2.82, "least_direct_gap_with_spin_orbit_eV": 2.9, "dimensions_of_bonding": 2, "is_polar": false, "nearest_neighbours_Å": {"Ca–I": 3.13, "Pb–I": 3.22}, "neighbours": {"Ca": "6 I (4 at 3.13 and 2 at 3.14 Å) [CaI₆ octahedron]", "Pb": "6 I at 3.22 Å [PbI₆ octahedron]", "I1": "3 Ca at 3.14 Å", "I2": "2 Ca at 3.13 Å and 1 Pb at 3.22 Å"}, "lowest_mixture_of_other_formulas": [{"formula": "Ca2PbI6", "space_group": "P-31m", "share_of_atoms": 0.75, "formation_energy_eV_per_atom": -1.477, "structure_is_from": "Alexandria"}, {"formula": "CaI2", "space_group": "P-3m1", "share_of_atoms": 0.25, "formation_energy_eV_per_atom": -1.849, "structure_is_from": "the Materials Project"}], "energy_above_that_mixture_meV_per_atom": 2}, "notes_on_the_results": {"notes": ["Through its 6 I, Ca shares edges with 4 Ca and 2 Pb. Through its 6 I, Pb shares edges with 6 Ca.", "The strongest bonds, judged by their lengths, form layers, and the shortest contact between those is I–I at 4.26 Å.", "Learned potentials relaxed some other structures of this formula and put them higher, and DFT didn't calculate them, so one may still be lower. The nearest is in space group P6_3mc, and is estimated to lie about 10 meV per atom higher.", "The relaxed crystal is itself among the listed phases, one built by analogy with a form of Ca₃SnI₈.", "No moments survive from a start with parallel spins.", "The band gap is indirect, from the zone-boundary point k = (0, 0.5, 1) to the zone-boundary point k = (0, 0, 1.5). The least direct gap lies at the zone-boundary point k = (0.5, 0, 0.5). Here k is in the reciprocal axes of the conventional cell."]}, "run_times": {"relaxation_and_ground_state": ["The learned potential PET-MAD, first guess at the structure, which DFT may not use (12 atoms): 11 s on 4 vCPUs (Intel Xeon).", "r²SCAN+rVV10 single point, 2 runs (12 atoms): 10 s (16 k-points) and 12 s (3×3×3 k-mesh, spin-polarised) on 4 vCPUs.", "r²SCAN+rVV10 relaxation, 2 runs (12 atoms): 8 s (80 k-points, 2 steps) and 9 s (3×3×3 k-mesh, 6 steps) on 16 vCPUs (Intel Xeon).", "r²SCAN+rVV10 single point with band energies, 2 runs (12 atoms, 3×3×3 k-mesh): 9 s (bands at 41 k-points) and 14 s (bands at 35 k-points) on 16 vCPUs (Intel Xeon).", "r²SCAN+rVV10 single point with band energies (12 atoms, 3×3×3 k-mesh, bands at 11 k-points): 22 s on 4 vCPUs (Intel Xeon).", "r²SCAN+rVV10+SOC single point with band energies, 2 runs (12 atoms, 16 k-points): 9 s (bands at 9 k-points) and 11 s (with a search for the band edges over many further k-points) on 16 vCPUs.", "Together these used 20 vCPU-minutes."]}}